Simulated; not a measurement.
{"formula": "Ag2TiO3", "space_group": "C2/c", "property": "spin–orbit splittings at the band edges", "method": {"name": "r²SCAN with spin–orbit coupling", "program": "dft", "known_error": "In our tests on 11 semiconductors with no atom heavier than tellurium, r²SCAN's split-off energies were typically 5% under the measured ones (in Carrier and Wei, arXiv:cond-mat/0403409), while its gaps are usually too narrow, and its spin splittings have had only one test against measurement (Sakano et al., arXiv:1205.3005)."}, "notes": ["The bands, and so the gap, were made self-consistent with spin–orbit coupling, with no atom moved.", "The crystal has an inversion, which with time reversal keeps every level twofold, so no band's spins are split.", "Coordinates of k are in the reciprocal axes of the conventional cell.", "The remaining notes are on the crystal's structure and ground state.", "r²SCAN puts Cu's and Ag's filled d levels too high, so such a compound's gap is typically 0.8 to 1.5 eV too narrow, and can close."], "structure": {"cell": {"a": 17.148, "b": 7.708, "c": 5.001, "beta": 104.95}, "sites": [["Ag", "8f", 0.0945, 0.0939, 0.0846], ["Ag", "8f", 0.2498, 0.3721, 0.2346], ["Ti", "8f", 0.0767, 0.3785, 0.6191], ["O", "4e", 0, 0.4265, 0.25], ["O", "4e", 0, 0.7653, 0.25], ["O", "8f", 0.134, 0.1945, 0.5372], ["O", "8f", 0.1352, 0.4314, 0.9892]], "relaxed_in": "r²SCAN", "starting_structure": "a measured one from the Crystallography Open Database"}, "values": {"r²SCAN_gap_without_the_coupling_eV": 1.66, "r²SCAN_gap_with_the_coupling_eV": 1.63, "valence_top_at": "near k = (1, 0.33, 0)", "conduction_bottom_at": "Γ", "valence_spin_splitting_meV": 0, "valence_spin_splitting_coefficient_α_eV_Å": 0, "conduction_spin_splitting_meV": 0, "conduction_spin_splitting_coefficient_α_eV_Å": 0}, "ground_state": {"method": "r²SCAN", "program": "dft", "energy_above_hull_meV_per_atom": 9, "magnetic_order": "none"}, "notes_on_the_results": {"notes": ["Without the coupling, neither edge is a threefold level that lies clear of the other bands, so no split-off energy is given."]}, "run_times": {"this_property": ["r²SCAN+SOC single point with band energies (24 atoms, 32 k-points, with a search for the band edges over many further k-points): 34 s on 16 vCPUs (AMD EPYC)."]}}